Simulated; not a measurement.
{"formula": "EuGe3", "space_group": "P6_3/mmc", "property": "altermagnetism and spin splitting", "method": {"name": "r²SCAN", "program": "dft", "known_error": "Its classing of a given order agreed with a second analysis for all 137 antiferromagnets in our tests, so it is as sure as the calculated order and structure."}, "notes": ["The remaining notes are on the crystal's structure and ground state.", "r²SCAN puts Eu's filled 4f levels too high, which narrows the gap of a compound of divalent Eu or closes it, and its volume can be 5% too small.", "r²SCAN can choose the wrong magnetic order in a metal."], "caution": "The crystal's structure or ground state is in some doubt; see the notes after the results.", "values": {"is_altermagnet": false, "largest_spin_moment_within_a_sphere_μB": 6.78}, "structure": {"cell": {"a": 6.347, "c": 4.985}, "sites": [["Eu", "2c", "1/3", "2/3", 0.25], ["Ge", "6h", 0.8616, 0.7232, 0.25]], "relaxed_in": "r²SCAN", "starting_structure": "a calculated one from the Materials Project"}, "ground_state": {"method": "r²SCAN", "program": "dft", "energy_above_hull_meV_per_atom": 98, "magnetic_order": "antiferromagnetic"}, "notes_on_the_results": {"notes": ["In the calculated order, spins are opposed in 1/3 of the Eu–Eu pairs at 4.43 Å and in none at 4.98 Å. The real crystal's pattern can be another.", "It isn't an altermagnet, since a translation takes one spin's atoms to the other's, which makes the two spins' bands the same at every k-point. None of the orders that were searched is one.", "The remaining notes are on the crystal's structure and ground state.", "Learned potentials relaxed some other structures of this formula and put them higher, and DFT didn't calculate them, so one may still be lower."]}}